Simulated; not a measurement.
{"formula": "Sc5Si3", "space_group": "P6_3/mcm", "property": "surface energy and work function", "of": {"face": "(1 0 -1 0)", "terminations": ["Sc, with Sc at 0.62 Å and Si at 1.04 Å beneath it as cut", "ScSi, with Sc at 1.65 Å beneath it as cut"]}, "method": {"name": "r²SCAN on a slab", "program": "dft", "known_error": "In our r²SCAN tests, work functions were 0.2 eV too low on average and up to 0.7 (37 faces of 16 crystals), and five elements' mean surface energies within 21% of measurement; compounds' are untested."}, "notes": ["The surface stress is rough: in our test on one face of a metal, it went from 0.8 to 1.9 N/m with the mesh and the thickness.", "The cut breaks 26.1 Sc–Sc (3.31 to 3.49 Å) and 17.4 Sc–Si (2.72 to 2.83 Å) bonds per nm², for the two new faces together.", "The slab's two sides differ, so its energy and stress are their means, and any pair of numbers is in the order of the terminations.", "The slab is bare and stoichiometric. A learned potential (PET-OMat) chose its cut and starting positions, from which r²SCAN relaxed it, with its middle held. A reconstruction may have been missed, and no other thickness was tried."], "caution": "The crystal's structure or ground state is in some doubt; see the notes after the results.", "values": {"mean_surface_energy_J_per_m2": 1.63, "work_function_eV": [3.04, 3.27], "mean_tensile_surface_stress_averaged_over_directions_N_per_m": 0.7, "outer_atoms_move_out_from_slab_middle_A": [{"Sc": -0.17}, {"Sc": 0.06, "Si": -0.06}]}, "structure": {"cell": {"a": 7.888, "c": 5.834}, "sites": [["Sc", "4d", "1/3", "2/3", 0], ["Sc", "6g", 0.242, 0, 0.25], ["Si", "6g", 0.6057, 0, 0.25]], "relaxed_in": "r²SCAN", "starting_structure": "a calculated one from the Materials Project", "slab": {"atoms": 32, "thickness_A": 13.7, "surface_cell": {"a": 5.83, "b": 7.89, "gamma": 90.0}}}, "ground_state": {"method": "r²SCAN", "program": "dft", "energy_above_hull_meV_per_atom": 0, "magnetic_order": "none"}, "notes_on_the_results": {"notes": ["The remaining notes are on the crystal's structure and ground state.", "Learned potentials relaxed some other structures of this formula and put them higher, and DFT didn't calculate them, so one may still be lower."]}, "run_times": {"this_property": ["The learned potential PET-OMat, first guess at the structure, which DFT may not use (16 atoms): 9 s on 4 vCPUs (Intel Xeon).", "The learned potential PET-OMat, screening and relaxations of candidate slabs, 3 runs (at most 112 atoms): from 62 s (1 face) to 4.8 min (12 faces) on 16 vCPUs (AMD EPYC), summing to 7.4 min.", "r²SCAN relaxation in a fixed cell, 6 runs (cell with vacuum): from 81 s (32 atoms, 25 k-points, 4 steps) to 43 min (96 atoms, 12 k-points, 8 steps) on 16 vCPUs, summing to 73 min.", "r²SCAN single point, 10 runs: from 11 s (16 atoms, 588 k-points) to 19 min (96 atoms, 24 k-points, cell with vacuum) on 16 vCPUs (Intel Xeon), summing to 31 min.", "Together these used 30 vCPU-hours.", "These runs were for 6 cuts of its faces together."]}}